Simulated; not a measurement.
{"formula": "MgAg12Al6", "space_group": "R-3", "property": "relaxed structure and formation energy", "method": {"name": "r²SCAN", "program": "dft", "known_error": "On alloys and other crystals with few anions or none in our tests, it missed measured formation enthalpies by 0.05 eV per atom and volumes by 1.5% on average. Its competing phases and elements may have used any of our builds. Put on one zero, their energies agreed within 0.13 meV per atom in nine of ten, but about one magnetic run in fifty ended in another state."}, "notes": ["A learned potential took the relaxation's first steps, and DFT finished it. No distortion of lower symmetry was looked for, except any that an order of spins or orbitals brings, so the crystal may be unstable against one.", "The hull is built from a list of measured and predicted phases of these elements, in the same method. Most of those were relaxed by a learned potential and then loosely by DFT, which in a few left the potential's cell as it was.", "In our tests the cohesive energies of 22 transition metals missed by 0.4 eV per atom on average, and a compound carries its elements' errors in proportion.", "The states at the Fermi level are averaged over about 0.1 eV.", "A label such as Ag1 counts that element's sites, in the structure's order.", "The formation energy is relative to hcp Mg, fcc Ag and fcc Al.", "Our list of phases has no other structure of this formula, so none was compared."], "structure": {"cell": {"a": 12.454, "c": 7.033}, "sites": [["Mg", "3a", 0, 0, 0], ["Ag", "18f", 0.0102, 0.1394, 0.6638], ["Ag", "18f", 0.0649, 0.5641, 0.672], ["Al", "18f", 0.0318, 0.2761, 0.3242]], "relaxed_in": "r²SCAN", "before_relaxation": {"source": "a calculated one from the Alexandria database", "space_group": "R-3", "cell": {"a": 12.568, "c": 7.112}, "sites": [["Mg", "3a", 0, 0, 0], ["Ag", "18f", 0.0088, 0.1392, 0.6638], ["Ag", "18f", 0.0646, 0.563, 0.672], ["Al", "18f", 0.0314, 0.2757, 0.3244]]}}, "values": {"formation_energy_eV_per_atom": -0.053, "energy_above_hull_meV_per_atom": 25, "cohesive_energy_eV_per_atom": 3.09, "band_gap_eV": 0.0, "states_at_fermi_level_per_eV_per_atom": 0.24, "unenhanced_sommerfeld_coefficient_mJ_per_K2_per_mol_of_atoms": 0.57, "density_g_per_cm3": 7.81, "volume_Å3_per_atom": 16.57, "magnetic_order": "none", "dimensions_of_bonding": 3, "is_polar": false, "nearest_neighbours_Å": {"Ag–Al": 2.76, "Mg–Ag": 2.9}, "neighbours": {"Mg": "12 Ag (6 at 2.90 and 6 at 2.92 Å) [cuboctahedron]", "Ag1": "4 Al at 2.76 to 2.89 Å, 7 Ag at 2.81 to 3.00 Å and 1 Mg at 2.90 Å [cuboctahedron]", "Ag2": "5 Al at 2.79 to 2.87 Å, 6 Ag at 2.81 to 3.00 Å and 1 Mg at 2.92 Å [cuboctahedron]", "Al": "9 Ag at 2.76 to 2.89 Å and 3 Al (2 at 2.89 and 1 at 2.92 Å) [cuboctahedron]"}, "shortest_distances_of_other_pairs_Å": {"Mg–Al": 3.98}, "lowest_mixture_of_other_formulas": [{"formula": "Ag3Al", "space_group": "R3", "share_of_atoms": 0.526, "formation_energy_eV_per_atom": -0.064, "structure_is_from": "the Materials Project"}, {"formula": "AgAl", "space_group": "Pmmn", "share_of_atoms": 0.263, "formation_energy_eV_per_atom": -0.043, "structure_is_from": "Alexandria"}, {"formula": "MgAg2Al", "space_group": "Fm-3m", "share_of_atoms": 0.21, "formation_energy_eV_per_atom": -0.158, "structure_is_from": "the Materials Project"}], "energy_above_that_mixture_meV_per_atom": 25}, "notes_on_the_results": {"notes": ["The relaxed crystal is itself among the listed phases, one from Alexandria.", "No lower state came from starting with parallel spins."]}, "run_times": {"relaxation_and_ground_state": ["The learned potential PET-MAD, first guess at the structure, which DFT may not use (19 atoms): 18 s on 4 vCPUs (AMD EPYC).", "r²SCAN single point, 2 runs (19 atoms): 18 s (5×5×5 k-mesh, light settings) and 19 s (32 k-points, spin-polarised) on 4 vCPUs.", "r²SCAN single point, 3 runs (19 atoms): from 11 s (7×7×7 k-mesh) to 16 s (5×5×5 k-mesh, spin-polarised, light settings) on 16 vCPUs, summing to 42 s.", "r²SCAN relaxation (19 atoms, 135 k-points, 5 steps): 14 s on 16 vCPUs (AMD EPYC).", "r²SCAN single point with band energies (19 atoms, 175 k-points, bands at 146 k-points): 21 s on 16 vCPUs (AMD EPYC).", "Together these used 24 vCPU-minutes."]}}